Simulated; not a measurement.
{"formula": "BaAgTeF", "space_group": "P4/nmm", "property": "spin–orbit splittings at the band edges", "method": {"name": "r²SCAN with spin–orbit coupling", "program": "dft", "known_error": "In our tests on 11 semiconductors with no atom heavier than tellurium, r²SCAN's split-off energies were typically 5% under the measured ones (in Carrier and Wei, arXiv:cond-mat/0403409), while its gaps are usually too narrow, and its spin splittings have had only one test against measurement (Sakano et al., arXiv:1205.3005)."}, "notes": ["The bands, and so the gap, were made self-consistent with spin–orbit coupling, with no atom moved.", "The crystal has an inversion, which with time reversal keeps every level twofold, so no band's spins are split.", "The remaining notes are on the crystal's structure and ground state.", "r²SCAN+rVV10 puts Cu's and Ag's filled d levels too high, so such a compound's gap is typically 0.6 to 1.1 eV too narrow, and can close.", "With spin–orbit coupling a gap in r²SCAN+rVV10 is usually too narrow, so it needn't be nearer the real one than the gap without."], "caution": "Some of these results are doubtful; see the notes after them.", "structure": {"origin_choice": 2, "cell": {"a": 4.529, "c": 9.545}, "sites": [["Ag", "2a", 0.75, 0.25, 0], ["Ba", "2c", 0.25, 0.25, 0.3538], ["Te", "2c", 0.25, 0.25, 0.8129], ["F", "2b", 0.75, 0.25, 0.5]], "relaxed_in": "r²SCAN+rVV10", "starting_structure": "a calculated one from the Materials Project"}, "values": {"r²SCAN_gap_without_the_coupling_eV": 2.14, "r²SCAN_gap_with_the_coupling_eV": 1.93, "valence_top_at": "Γ", "conduction_bottom_at": "Γ", "valence_spin_splitting_meV": 0, "valence_spin_splitting_coefficient_α_eV_Å": 0, "conduction_spin_splitting_meV": 0, "conduction_spin_splitting_coefficient_α_eV_Å": 0}, "ground_state": {"method": "r²SCAN+rVV10", "program": "dft", "energy_above_hull_meV_per_atom": 0, "magnetic_order": "none"}, "notes_on_the_results": {"notes": ["Without the coupling, the valence edge at Γ has three levels within 853 meV. With it, the second pair of levels there lies 334 meV lower than the first, and the third 1.16 eV lower. The closest fit to one threefold level has a split-off energy of 595 meV. That doesn't count as a value, since levels so far apart may be unrelated, and fit by chance.", "Without the coupling, the conduction edge isn't a threefold level that lies clear of the other bands, so it gets no split-off energy."]}, "run_times": {"this_property": ["r²SCAN single point, 2 runs (8 atoms): 5 s (75 k-points) and 10 s (192 k-points) on 4 vCPUs (Intel Xeon).", "r²SCAN single point with band energies, 2 runs (8 atoms, 75 k-points): 7 s (bands at 3 k-points) and 15 s (bands at 58 k-points) on 4 vCPUs (Intel Xeon).", "r²SCAN+SOC single point with band energies (8 atoms, 75 k-points, with a search for the band edges): 56 s on 16 vCPUs (AMD EPYC).", "Together these used 17 vCPU-minutes."]}}